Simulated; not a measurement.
{"formula": "Fe2ZnAl3", "space_group": "P4/mmm", "property": "magnetic ground state among collinear orders", "method": {"name": "r²SCAN", "program": "dft", "known_error": "On metals of V to Ni other than oxides and halides in our tests, it told rightly whether a magnet has a net moment or is an antiferromagnet in 82 of 96, made strong magnets' net moments 14% too large on average, and gave moments to 13 of 22 that have no magnetic order. Its competing phases and elements may have used any of our builds. Put on one zero, their energies agreed within 0.13 meV per atom in nine of ten, but about one magnetic run in fifty ended in another state."}, "notes": ["The moments are spins alone, and a site's is that within a sphere whose radius is about 0.4 of its atom's shortest bond.", "r²SCAN puts the magnetic metals Cr, Fe and Co too low in energy beside many of their compounds, so one that has been made can seem unstable, most of all where that element is among its competing phases.", "Plain r²SCAN's moments in the antiferromagnetic metals that we tested were about right where the measured ones are large, but 1 to 2 μB too high where those are about 2 μB or less. Plain r²SCAN also gives moments, small or large, to many metals that have no magnetic order."], "caution": "Some of these results are doubtful; see the notes after them.", "structure": {"cell": {"a": 2.963, "c": 8.747}, "sites": [["Fe", "2g", 0, 0, 0.3346], ["Zn", "1a", 0, 0, 0], ["Al", "1d", 0.5, 0.5, 0.5], ["Al", "2h", 0.5, 0.5, 0.1906]], "relaxed_in": "r²SCAN", "starting_structure": "a calculated one from the Alexandria database"}, "values": {"magnetic_order": "antiferromagnetic", "kind_of_order_is_decided_in_this_method": true, "net_moment_μB_per_formula_unit": 0.0, "site_moments_μB": {"Fe": [1.34, -1.34]}, "list_of_orders": [{"order": "the ground state's order (spins opposed in all of the Fe–Fe pairs at 2.89 Å, all at 2.96 Å and none at 5.85 Å)", "energy_meV_per_magnetic_atom": -167}, {"order": "spins opposed in all of the Fe–Fe pairs at 2.89 Å, all at 2.96 Å and all at 5.85 Å", "energy_meV_per_magnetic_atom": -147}, {"order": "spins opposed in none of the Fe–Fe pairs at 2.89 Å, all at 2.96 Å and all at 5.85 Å", "energy_meV_per_magnetic_atom": -114}, {"order": "spins opposed in none of the Fe–Fe pairs at 2.89 Å, half at 2.96 Å and none at 5.85 Å (1.0 μB on Fe)", "energy_meV_per_magnetic_atom": -72}, {"order": "parallel spins (1.8 μB on Fe)", "energy_meV_per_magnetic_atom": 0}]}, "ground_state": {"method": "r²SCAN", "program": "dft", "energy_above_hull_meV_per_atom": 81}, "notes_on_the_results": {"notes": ["By their coarse meshes of k-points, the list's energies can be several meV off.", "Spins are opposed in all of the Fe–Fe pairs at 2.89 Å and in all at 2.96 Å.", "This is the lowest state found from 26 collinear starts. The list's distances and energies, per Fe, are from rougher runs with fewer k-points, on one structure close to the final one. With the two compared states relaxed and with the full k-points, this state lies 73 meV per Fe below the state without moments. The list leaves out further states, from −56 up."]}}